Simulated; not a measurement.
{"formula": "C", "crystal": "diamond", "space_group": "Fd-3m", "property": "how much a point defect lowers the lattice thermal conductivity", "of": {"defect": "Li between the atoms", "charge": 0, "unpaired_electrons": 1, "masses_amu": {"Li": 6.9}, "1e20_per_cm3_as_percent_of_the_atoms": 0.056}, "series": ["Defects between the atoms in diamond, at a charge of 0, as scatterers of heat", "Li between the atoms in diamond, at each charge, as a scatterer of heat", "Li between the atoms in different crystals, at a charge of 0, as a scatterer of heat"], "method": {"programs": "VASP 6.6.1 for the forces, phono3py 4.13 for three-phonon scattering and the Boltzmann equation, FourPhonon 1.3 for four-phonon scattering, and our own scripts for the sum over the three lowest branches, isotope scattering (by Tamura's formula), relaxations, force constants and T-matrix", "steps": ["The defect's spin and starting structure were taken from a separate search of ours in VASP, among several structures.", "It was relaxed in r²SCAN in supercells of 64 and 216 sites, and from r²SCAN's structure in HSE06 and in PBEsol in 64, each at that method's own lattice constants, with its spin held. Since one k-point can distort a defect in the small supercell, r²SCAN relaxed it there with 4 symmetric ones, and the force that one alone then leaves was taken out of the other two methods' relaxations. Its distances and stretching constants are given for the large supercell in r²SCAN, and for the small one in the other two. ", "In each of those, force constants were calculated for the guest and its first neighbours, and for any far-moved or spin-bearing atoms and their neighbours, by moves of ±0.02 Å, with symmetry used for equivalent atoms. HSE06 and PBEsol take the change from the small supercell to the large one from r²SCAN. Further out, to about 7 Å, the change in the force constants comes from the defect's strain and the pure crystal's third-order constants.", "Each phonon's rate of scattering is the T-matrix's, which holds to all orders for one defect in an endless crystal (after Mingo and others, 2010). It's averaged over the defect's orientations, multiplied by the concentration, and added to the phonon's other rates. A rate that is given for a frequency is a weighted mean over the phonons within about 12% of it, each scaled to it as the fourth power (or within about 20% and as the square, for the pure crystal's). So near a sharp resonance it can be far from the rate at that very frequency. Mass and bonds interfere, so their separate parts don't add up to the whole. A resonance here is a frequency at which one scattering channel's phase shift rises through an odd multiple of π/2, where that channel scatters as strongly as it can. It may be sharp or very broad, and is counted only if the shift goes on by at least 0.1π before it falls back. The shifts are found with the crystal's spectrum smoothed over about 0.2% of its highest frequency, so a resonance that needs a sharper feature of that spectrum, such as a flat band's edge, isn't counted. In 200 tests on coarser grids of frequencies and wavevectors, 96% gave the same result within 3%. In the others the lowest resonance moved by up to 60%, or was found on only one grid.", "The pure crystal was relaxed in each method, at 0 K and with no thermal expansion. HSE06's was relaxed in r²SCAN with the hybrid's change in the forces and stress added, as found in a supercell of 64 atoms.", "Its harmonic force constants come from moving each atom by ±0.02 Å, in r²SCAN in a supercell of 216 atoms. HSE06's and PBEsol's are those, plus the method's own difference from r²SCAN in 64 atoms. Each supercell has one k-point, away from Γ, and a cutoff of 420 eV.", "Its third- and fourth-order constants were fitted to the forces in small, randomly shaken supercells, in r²SCAN and in PBEsol. HSE06 has no fit of its own. It takes r²SCAN's, with the third order multiplied by 1.06, the ratio of the two methods' cubic forces in one shaken supercell.", "The conductivity is the lattice's alone, with three-phonon, four-phonon and natural isotope scattering, and is a mean over directions unless one is named. Relaxation times were summed over a mesh of 29,791 wavevectors, except in the three lowest branches, which our own script summed over 6,000 distinct ones that crowd towards Γ. There the three- and four-phonon rates are interpolated, with the three-phonon ones near Γ calculated on meshes two and four times as fine. For longer waves than were calculated, both are taken to fall as the square of the frequency. What the full solution of the Boltzmann equation adds to the relaxation times' result was taken from a mesh of 9,261 wavevectors, and the tunnelling between branches was added."], "known_error": "This method missed our pass mark against measurements at 300 K. For 11 impurities that give few free carriers, r²SCAN's added thermal resistivity is typically off by a factor of 1.6, either way, where the mark was 1.5. The worst three are off by 2.5 to 3, and the conductivity itself typically by 22%. Of 21 pairs of their samples that differ clearly, 15 are in the right order. A twelfth impurity gave no result. No interstitial is in that check. The change in the force constants is cut off beyond the nearest atoms, in every method alike. Against r²SCAN's own forces for a frozen sound wave, on ten dopants, that put the bonds' part of the scattering off by about 10% in the middle of the acoustic band, and by a typical factor of 1.5 (2.7 at worst) at the lowest frequencies tested, either way. Against published calculations of 12 defects, r²SCAN's added resistivity is within 40% for nine. For three shallow dopants it's about two to four times smaller than theirs, which we haven't explained."}, "results": {"r²SCAN": {"mean_conductivity_at_300_K_W_per_m_K": {"pure": 2250, "1e17 per cm³": 2240, "1e18 per cm³": 2180, "1e19 per cm³": 1770, "1e20 per cm³": 906, "1e21 per cm³": 393}, "defects_per_cm3_that_lower_it_by": {"a tenth": 3.7e+18, "half": 5.4e+19}, "with_1e20_defects_per_cm3": {"fall_at_300_K_percent": 60, "added_thermal_resistivity_at_300_K_m_K_per_kW": 0.66, "conductivity_at_300_K_with_part_of_the_scattering_W_per_m_K": {"the change of the bonds alone, as if the guest had no mass": 986}, "other_conductivities_W_per_m_K": {"at 200 K": {"pure": 4770, "with_defects": 1980}, "at 400 K": {"pure": 1540, "with_defects": 658}, "at 600 K": {"pure": 964, "with_defects": 494}, "with boundaries that limit free paths to 20 nm, at 300 K": {"pure": 77.9, "with_defects": 64.6}, "with boundaries that limit free paths to 100 nm, at 300 K": {"pure": 314, "with_defects": 187}, "with boundaries that limit free paths to 1000 nm, at 300 K": {"pure": 1220, "with_defects": 459}}, "below_which_half_of_the_heat_is_carried_by_relaxation_times_at_300_K": {"frequency_THz": {"pure": 14}, "free_path_nm": {"pure": 500}}, "mean_scattering_rates_of_phonons_at_300_K_per_ns": {"4 THz": {"by_the_defects": 0.14, "by_their_bonds_alone": 0.12, "in_the_pure_crystal": 4.3}, "6 THz": {"by_the_defects": 0.77, "by_their_bonds_alone": 0.66, "in_the_pure_crystal": 8.7}, "8 THz": {"by_the_defects": 2.8, "by_their_bonds_alone": 2.3, "in_the_pure_crystal": 13}, "12 THz": {"by_the_defects": 24, "by_their_bonds_alone": 16, "in_the_pure_crystal": 19}, "16 THz": {"by_the_defects": 100, "by_their_bonds_alone": 66, "in_the_pure_crystal": 21}, "24 THz": {"by_the_defects": 110, "by_their_bonds_alone": 89, "in_the_pure_crystal": 40}}}, "lowest_resonance": {"frequency_THz": 17}, "the_guest's_neighbours": [{"to": "1 C", "distance_Å": 1.62, "stretching_constant_eV_per_Å2": 17.0}, {"to": "1 C", "distance_Å": 1.64, "stretching_constant_eV_per_Å2": 16.3}, {"to": "2 C", "distance_Å": 1.69, "stretching_constant_eV_per_Å2": 12.7}, {"to": "1 C", "distance_Å": 1.79, "stretching_constant_eV_per_Å2": 8.4}, {"to": "2 C", "distance_Å": 1.84, "stretching_constant_eV_per_Å2": 6.7}, {"to": "2 C", "distance_Å": 1.86, "stretching_constant_eV_per_Å2": 5.9}, {"to": "1 C", "distance_Å": 1.97, "stretching_constant_eV_per_Å2": 3.4}], "principal_stiffnesses_against_moving_that_atom_alone_eV_per_Å2": {"Li": [22.5, 23.4, 34.4]}}, "HSE06": {"mean_conductivity_at_300_K_W_per_m_K": {"pure": 2510, "1e17 per cm³": 2510, "1e18 per cm³": 2440, "1e19 per cm³": 1990, "1e20 per cm³": 1040, "1e21 per cm³": 456}, "defects_per_cm3_that_lower_it_by": {"a tenth": 3.9e+18, "half": 5.8e+19}, "with_1e20_defects_per_cm3": {"fall_at_300_K_percent": 58, "added_thermal_resistivity_at_300_K_m_K_per_kW": 0.56, "conductivity_at_300_K_with_part_of_the_scattering_W_per_m_K": {"the change of the bonds alone, as if the guest had no mass": 1140}, "other_conductivities_W_per_m_K": {"at 200 K": {"pure": 5440, "with_defects": 2280}, "at 400 K": {"pure": 1700, "with_defects": 746}, "at 600 K": {"pure": 1060, "with_defects": 555}, "with boundaries that limit free paths to 20 nm, at 300 K": {"pure": 79.3, "with_defects": 66.5}, "with boundaries that limit free paths to 100 nm, at 300 K": {"pure": 323, "with_defects": 196}, "with boundaries that limit free paths to 1000 nm, at 300 K": {"pure": 1300, "with_defects": 497}}, "below_which_half_of_the_heat_is_carried_by_relaxation_times_at_300_K": {"frequency_THz": {"pure": 14}, "free_path_nm": {"pure": 580}}, "mean_scattering_rates_of_phonons_at_300_K_per_ns": {"4 THz": {"by_the_defects": 0.12, "by_their_bonds_alone": 0.1, "in_the_pure_crystal": 3.3}, "6 THz": {"by_the_defects": 0.66, "by_their_bonds_alone": 0.56, "in_the_pure_crystal": 6.9}, "8 THz": {"by_the_defects": 2.4, "by_their_bonds_alone": 2.0, "in_the_pure_crystal": 11}, "12 THz": {"by_the_defects": 21, "by_their_bonds_alone": 14, "in_the_pure_crystal": 17}, "16 THz": {"by_the_defects": 99, "by_their_bonds_alone": 64, "in_the_pure_crystal": 19}, "24 THz": {"by_the_defects": 100, "by_their_bonds_alone": 82, "in_the_pure_crystal": 38}}}, "lowest_resonance": {"frequency_THz": 18}, "the_guest's_neighbours": [{"to": "2 C", "distance_Å": 1.61, "stretching_constant_eV_per_Å2": 17.1}, {"to": "2 C", "distance_Å": 1.68, "stretching_constant_eV_per_Å2": 13.1}, {"to": "1 C", "distance_Å": 1.77, "stretching_constant_eV_per_Å2": 8.7}, {"to": "2 C", "distance_Å": 1.82, "stretching_constant_eV_per_Å2": 7.0}, {"to": "2 C", "distance_Å": 1.85, "stretching_constant_eV_per_Å2": 6.1}, {"to": "1 C", "distance_Å": 1.95, "stretching_constant_eV_per_Å2": 3.5}], "principal_stiffnesses_against_moving_that_atom_alone_eV_per_Å2": {"Li": [22.9, 23.9, 35.2]}}, "PBEsol": {"mean_conductivity_at_300_K_W_per_m_K": {"pure": 2220, "1e17 per cm³": 2220, "1e18 per cm³": 2160, "1e19 per cm³": 1750, "1e20 per cm³": 877, "1e21 per cm³": 370}, "defects_per_cm3_that_lower_it_by": {"a tenth": 3.8e+18, "half": 5.2e+19}, "with_1e20_defects_per_cm3": {"fall_at_300_K_percent": 61, "added_thermal_resistivity_at_300_K_m_K_per_kW": 0.69, "conductivity_at_300_K_with_part_of_the_scattering_W_per_m_K": {"the change of the bonds alone, as if the guest had no mass": 954}, "other_conductivities_W_per_m_K": {"at 200 K": {"pure": 4770, "with_defects": 1880}, "at 400 K": {"pure": 1510, "with_defects": 644}, "at 600 K": {"pure": 934, "with_defects": 488}, "with boundaries that limit free paths to 20 nm, at 300 K": {"pure": 79.5, "with_defects": 66.0}, "with boundaries that limit free paths to 100 nm, at 300 K": {"pure": 319, "with_defects": 188}, "with boundaries that limit free paths to 1000 nm, at 300 K": {"pure": 1210, "with_defects": 443}}, "below_which_half_of_the_heat_is_carried_by_relaxation_times_at_300_K": {"frequency_THz": {"pure": 14}, "free_path_nm": {"pure": 490}}, "mean_scattering_rates_of_phonons_at_300_K_per_ns": {"4 THz": {"by_the_defects": 0.18, "by_their_bonds_alone": 0.16, "in_the_pure_crystal": 4.1}, "6 THz": {"by_the_defects": 1.0, "by_their_bonds_alone": 0.88, "in_the_pure_crystal": 8.2}, "8 THz": {"by_the_defects": 4.0, "by_their_bonds_alone": 3.3, "in_the_pure_crystal": 13}, "12 THz": {"by_the_defects": 45, "by_their_bonds_alone": 26, "in_the_pure_crystal": 19}, "16 THz": {"by_the_defects": 100, "by_their_bonds_alone": 81, "in_the_pure_crystal": 22}, "24 THz": {"by_the_defects": 100, "by_their_bonds_alone": 84, "in_the_pure_crystal": 42}}}, "lowest_resonance": {"frequency_THz": 15}, "the_guest's_neighbours": [{"to": "2 C", "distance_Å": 1.62, "stretching_constant_eV_per_Å2": 16.7}, {"to": "2 C", "distance_Å": 1.68, "stretching_constant_eV_per_Å2": 13.0}, {"to": "1 C", "distance_Å": 1.79, "stretching_constant_eV_per_Å2": 8.3}, {"to": "2 C", "distance_Å": 1.83, "stretching_constant_eV_per_Å2": 6.8}, {"to": "2 C", "distance_Å": 1.85, "stretching_constant_eV_per_Å2": 5.9}, {"to": "1 C", "distance_Å": 1.94, "stretching_constant_eV_per_Å2": 3.5}], "principal_stiffnesses_against_moving_that_atom_alone_eV_per_Å2": {"Li": [22.6, 23.4, 33.3]}}}, "agreement": "At 300 K, 1e20 of these defects per cm³ lower the mean conductivity by 60% in r²SCAN, 58% in HSE06 and 61% in PBEsol. So the methods roughly agree on the added resistivity, whose largest value is 1.23 times the smallest. The lowest resonance is at 17 THz in r²SCAN, 18 THz in HSE06 and 15 THz in PBEsol.", "structure": {"host": {"cell_in_Å": {"r²SCAN": {"a": 3.561}, "HSE06": {"a": 3.543}, "PBEsol": {"a": 3.555}}, "sites_in_r²SCAN": [["C", "8a", 0.125, 0.125, 0.125]], "origin_choice": 2, "starting_structure": "a measured one from the Crystallography Open Database"}, "the_guest's_place_in_r²SCAN_as_fractions_of_the_cell": [0.883, 0.383, 0.831], "nearby_atoms_in_r²SCAN_in_Å_from_the_guest_with_x_along_a_and_y_in_the_plane_of_a_and_b": [["Li", 0.0, 0.0, 0.0], ["C", 1.06, 1.05, -0.64], ["C", -1.0, -1.0, -0.82], ["C", 0.9, -0.94, 1.08], ["C", -0.94, 0.9, 1.08], ["C", -0.17, -0.16, -1.77], ["C", 1.83, 0.02, 0.17], ["C", 0.02, 1.83, 0.17], ["C", -0.04, -1.86, 0.14], ["C", -1.86, -0.04, 0.14], ["C", -0.03, -0.03, 1.97]]}, "notes": {"on all the methods": ["These values are for this defect alone, spread at random, with no clusters or precipitates. The higher concentrations may be far more than the crystal can dissolve.", "Scattering by the defect's spin, or by its hopping between equivalent distortions, is left out.", "Spin–orbit coupling is left out.", "In r²SCAN, the added resistivity at 1e20 per cm³ changes by 0.63% without the finest mesh of wavevectors, by relaxation times.", "In the small supercell, one k-point leaves a force of up to 0.28 eV/Å in r²SCAN on the structure that was relaxed with several. So the defect feels its periodic images strongly there, and the other methods' differences from r²SCAN are less sure.", "The pure crystal's own force constants and scattering rates were calculated once beforehand, in 65 core-hours, which the runs below leave out."]}, "run_times": ["r²SCAN relaxation in VASP, 2 runs (65 to 217 atoms): 371 to 774 s each on 32 vCPUs (AMD EPYC).", "r²SCAN relaxation in VASP (65 atoms): 52 s on 16 vCPUs (AMD EPYC).", "r²SCAN force constants in VASP (65 atoms): 1,460 s on 16 vCPUs (AMD EPYC).", "the change in the force constants, and the supercell's stability, 4 runs: 1 to 4 s each on 4 vCPUs (AMD EPYC, Intel Xeon).", "r²SCAN force constants in VASP, 10 runs (217 atoms): 719 to 2,936 s each on 32 vCPUs (AMD EPYC, Intel Xeon).", "the T-matrix, and the Boltzmann equation in phono3py, 3 runs: 276 to 411 s each on 16 vCPUs (AMD EPYC, Intel Xeon).", "the scattering's phase shifts, for any resonances, 3 runs: 93 to 100 s each on 16 vCPUs (AMD EPYC).", "HSE06 relaxation in VASP (65 atoms): 348 s on 16 vCPUs (AMD EPYC).", "HSE06 single point, with the orbitals' phases, in VASP (65 atoms): 111 s on 16 vCPUs (Intel Xeon).", "HSE06 force constants in VASP, 2 runs (65 atoms): 1,705 to 2,171 s each on 16 vCPUs (Intel Xeon).", "PBEsol relaxation in VASP (65 atoms): 49 s on 16 vCPUs (Intel Xeon).", "PBEsol force constants in VASP (65 atoms): 828 s on 16 vCPUs (Intel Xeon)."]}